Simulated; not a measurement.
{"formula": "ZnGaON", "space_group": "Pmc2_1", "property": "Bader charges", "method": {"name": "r²SCAN, with Bader's analysis of the density", "program": "our DFT code", "known_error": "In our tests on over 100 crystals, our DFT code's and VASP's mean charges of an element differed by 0.01 e in the median, and by about 0.3 e at most, in perchlorates, where our DFT code's match a calculation with all the electrons."}, "notes": ["A Bader charge is not an oxidation state: in a salt it's usually smaller, and in an alloy it also counts how the atoms share the space.", "Our own script averages the atoms' charges, and gives any maximum of the density on a bond between two like atoms of a non-metal or metalloid to those atoms.", "The remaining notes are on the crystal's structure and ground state.", "The gap of an oxide of Zn, Cd, In or tetravalent Sn in r²SCAN is often half the real one."], "structure": {"cell": {"a": 3.227, "b": 5.541, "c": 5.229}, "sites": [["Zn", "2a", 0, 0.175, 0], ["Ga", "2b", 0.5, 0.3482, 0.4839], ["O", "2a", 0, 0.1805, 0.6009], ["N", "2b", 0.5, 0.3368, 0.1234]], "relaxed_in": "r²SCAN", "starting_structure": "a calculated one from the Materials Project"}, "values": {"mean_charges_e": {"Zn": 1.18, "Ga": 1.74, "O": -1.32, "N": -1.6}, "mean_basin_volumes_Å3": {"Zn": 10.7, "Ga": 9.2, "O": 13.1, "N": 13.8}}, "ground_state": {"method": "r²SCAN", "program": "our DFT code", "energy_above_hull_meV_per_atom": 76, "magnetic_order": "none"}, "notes_on_the_results": {"notes": ["The remaining notes are on the crystal's structure and ground state.", "The crystal lies 76 meV per atom above another structure of this formula, one from our own calculations in space group P3m1."]}, "run_times": {"this_property": ["Our DFT code, r²SCAN single point with Bader charges (8 atoms, 400 k-points): 15 s on 4 vCPUs (AMD EPYC)."]}}